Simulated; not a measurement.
{"formula": "Mg2MnSbO6", "space_group": "P1", "property": "Mössbauer parameters", "of": {"nucleus": "121Sb"}, "method": {"name": "r²SCAN", "program": "dft", "known_error": "In our tests its isomer shifts missed 16 measured ones by 0.5 mm/s on average, and its quadrupole couplings missed 83 measured ones of various elements, three of them Sb's, by 10% in the median."}, "notes": ["The parameters are for atoms at rest. Velocities are for the γ ray of 37.13 keV. They are calculated without the U, on the structure and in the magnetic order that r²SCAN+U gave. The coupling is eQVzz, for the ground level's tabulated quadrupole moment Q of −543 mb (Stone, IAEA, INDC(NDS)-0833, 2021).", "The hyperfine field rests on the calculated magnetic order, leaves out its orbital and dipolar parts, and isn't given as a value. At Sb in Pd₂MnSb it was 15% too large (Phys. Rev. C 13, OSTI 7362589).", "The isomer shift is against InSb, from the density at the nucleus by a straight line that is fitted to the measured shifts of 16 sites. In our tests that line put InSb itself at +0.47 mm/s, and not at zero. How well it ranks similar crystals hasn't been tested.", "Spin–orbit coupling is left out, which can move the gradients at and beside Sb. In our tests it moved some heavy elements' by next to nothing, and Bi's in Bi₂Se₃ by over half.", "The gradients are those of the magnetic state, whose order, uneven filling of the orbitals or slight distortion can give a site a gradient or an asymmetry that the structure's symmetry forbids.", "The remaining notes are on the crystal's structure and ground state.", "In our tests on oxides, the gap in r²SCAN with a U missed measured ones by 0.5 eV on average, and was about as often too wide as too narrow.", "r²SCAN+U can choose the wrong magnetic order, or give one to a crystal that really has none."], "caution": "The crystal's structure or ground state is in some doubt; see the notes after the results.", "structure": {"cell": {"a": 5.055, "b": 5.168, "c": 5.387, "alpha": 62.7, "beta": 89.8, "gamma": 61.85}, "sites": [["Mg", "1a", 0, 0, 0], ["Mg", "1a", 0.489, 0.0121, 0.4915], ["Mn", "1a", 0.2791, 0.4364, 0.8679], ["Sb", "1a", 0.7853, 0.427, 0.3775], ["O", "1a", 0.0717, 0.2542, 0.1622], ["O", "1a", 0.1757, 0.2538, 0.6681], ["O", "1a", 0.4016, 0.5271, 0.1578], ["O", "1a", 0.5609, 0.5343, 0.6638], ["O", "1a", 0.6958, 0.8909, 0.1874], ["O", "1a", 0.8801, 0.9565, 0.654]], "relaxed_in": "r²SCAN+U (U = 1.7 eV on Mn)", "starting_structure": "a calculated one from the Alexandria database"}, "values": {"sites": {"Sb": {"isomer_shift_mm_per_s": 7.72, "quadrupole_coupling_mm_per_s": 4.6, "Vzz_1e21_V_per_m2": -10.5, "asymmetry": 0.04, "Vzz_axis": "towards a neighbouring O", "contact_hyperfine_field_T": null}}}, "ground_state": {"method": "r²SCAN+U", "program": "dft", "energy_above_hull_meV_per_atom": 30, "magnetic_order": "antiferromagnetic"}, "notes_on_the_results": {"notes": ["At Sb the calculation gives a contact hyperfine field of size 1.2 T.", "By Löwdin's projections, Sb's valence shell holds 1.01 s and 1.83 p electrons, of which the p orbital along the axis of Vzz holds 0.61 electrons, and the two across it 0.61 each on average. These counts move charge from anions to cations, so they compare only between sites with like neighbours, and to about 0.03 electron. In our tests an imbalance of under 0.2 electron followed the gradient poorly. In a few test crystals an s electron was worth about −19 mm/s of shift, and a p electron +1.", "The remaining notes are on the crystal's structure and ground state.", "Learned potentials relaxed some other structures of this formula and put them higher, and DFT didn't calculate them, so one may still be lower.", "The electrons with a U may settle in several states, and this is the lowest that a search found in this cell."]}, "run_times": {"this_property": ["r²SCAN single point, 3 runs (20 atoms, spin-polarised): from 22 s (60 k-points) to 75 s (196 k-points) on 16 vCPUs (AMD EPYC), summing to 2.8 min.", "r²SCAN single point with electric field gradients (20 atoms, 196 k-points, spin-polarised): 56 s on 16 vCPUs (AMD EPYC).", "Together these used 59 vCPU-minutes."]}}